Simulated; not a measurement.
{"formula": "Ge4SeS3", "space_group": "P-1", "property": "surface energy and band edges", "of": {"face": "(-1 1 2)", "termination": "2 S, with Se at 0.30 Å beneath it as cut"}, "method": {"name": "r²SCAN+rVV10 on a slab, with HSE06 for the band edges that are marked so", "program": "dft", "known_error": "In our tests on ten faces, ionisation energies were on average 0.4 eV off in HSE06 and 0.8 in r²SCAN, and up to 1.1 and 1.7 too low (MgO), and seven faces' affinities 0.3 and 0.4 eV off on average, and up to 0.9 and 1.2; the surface energy is untested."}, "notes": ["The band edges are the crystal's own, and leave out the face's states in the gap.", "Layers, chains or molecules can stay where the learned potential left them, with forces under the limit, so the outer atoms' moves are unsure.", "The cut breaks 3.9 Ge–S (2.43 Å) bonds per nm², besides 3.9 Ge–Se (3.30 Å) contacts, for the two new faces together.", "The slab is bare and stoichiometric. A learned potential (PET-OMat) chose its cut and starting positions, from which r²SCAN+rVV10 relaxed it, with its middle held. A reconstruction may have been missed.", "The remaining notes are on the crystal's structure and ground state.", "The gap in r²SCAN+rVV10 is typically 20 to 30% too narrow, by our tests."], "caution": "Some of these results are doubtful; see the notes after them.", "structure": {"cell": {"a": 5.772, "b": 5.772, "c": 11.264, "alpha": 101.97, "beta": 101.65, "gamma": 101.43}, "sites": [["Ge", "2i", 0.114, 0.2517, 0.117], ["Ge", "2i", 0.2436, 0.624, 0.6295], ["Ge", "2i", 0.2426, 0.8628, 0.3712], ["Ge", "2i", 0.3783, 0.2492, 0.8776], ["Se", "2i", 0.2989, 0.2984, 0.3498], ["S", "2i", 0.194, 0.2135, 0.6569], ["S", "2i", 0.2077, 0.6945, 0.1495], ["S", "2i", 0.2967, 0.8087, 0.8512]], "relaxed_in": "r²SCAN+rVV10", "starting_structure": "an ordered model of a disordered alloy, made by putting other elements into a structure from the Materials Project or the Crystallography Open Database and relaxing it with the learned potential PET-OMat", "slab": {"atoms": 80, "thickness_A": 17.1, "surface_cell": {"a": 7.31, "b": 14.4, "gamma": 104.6}}}, "values": {"surface_energy_J_per_m2": 0.37, "ionisation_energy_eV": 5.4, "electron_affinity_eV": 4.16, "ionisation_energy_hse06_eV": 5.55, "electron_affinity_hse06_eV": 3.92, "gap_at_face_eV": 1.1, "filled_surface_states_above_valence_top_eV": 0.14, "tensile_surface_stress_averaged_over_directions_N_per_m": 0.1, "outer_atoms_move_out_from_slab_middle_A": {"S": -0.07}}, "ground_state": {"method": "r²SCAN+rVV10", "program": "dft", "energy_above_hull_meV_per_atom": 27, "magnetic_order": "none"}, "notes_on_the_results": {"notes": ["Relaxing forms new Ge–S bonds of 2.46 Å in place of severed ones.", "The surface stress isn't converged with thickness: a thinner slab gives 0.3 N/m."]}, "run_times": {"this_property": ["The learned potential PET-OMat, first guess at the structure, which DFT may not use (16 atoms): 9 s on 4 vCPUs (Intel Xeon).", "The learned potential PET-OMat, screening and relaxations of candidate slabs, 3 runs (at most 128 atoms): from 88 s (1 face) to 6.4 min (17 faces) on 16 vCPUs (AMD EPYC), summing to 9.7 min.", "r²SCAN+rVV10 relaxation in a fixed cell, 8 runs (cell with vacuum): from 7 s (16 atoms, 9 k-points, 5 steps) to 1.7 min (80 atoms, 6 k-points, 9 steps) on 16 vCPUs (AMD EPYC), summing to 5.2 min.", "r²SCAN+rVV10 single point, 4 runs (16 atoms, cell with vacuum): from 8 s (9 k-points) to 14 s (16 k-points) on 4 vCPUs (AMD EPYC), summing to 45 s.", "r²SCAN+rVV10 single point, 11 runs: from 8 s (16 atoms, 48 k-points) to 39 s (80 atoms, 6 k-points, cell with vacuum) on 16 vCPUs (AMD EPYC), summing to 3.1 min.", "r²SCAN+rVV10 single point with band energies, 5 runs: from 8 s (16 atoms, 60 k-points, bands at 1 k-point) to 92 s (80 atoms, 6 k-points, bands at 17 k-points, cell with vacuum) on 16 vCPUs (AMD EPYC), summing to 4.2 min.", "r²SCAN+rVV10 single point with band energies (16 atoms, 24 k-points, bands at 1 k-point): 14 s on 4 vCPUs (AMD EPYC).", "HSE06 single point with band energies (16 atoms, 60 k-points, bands at 4 k-points): 58 s on 32 vCPUs (AMD EPYC).", "HSE06 single point, 4 runs (cell with vacuum): from 2.1 min (16 atoms, 9 k-points) to 24 min (48 atoms, 2 k-points) on 16 vCPUs (AMD EPYC), summing to 52 min.", "Together these used 20 vCPU-hours.", "These runs were for 4 cuts of its faces together."]}}